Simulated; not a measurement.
{"formula": "CsCN5", "space_group": "P2_1/c", "property": "spin–orbit splittings at the band edges", "method": {"name": "r²SCAN with spin–orbit coupling", "program": "dft", "known_error": "In our tests on 11 semiconductors with no atom heavier than tellurium, r²SCAN's split-off energies were typically 5% under the measured ones (in Carrier and Wei, arXiv:cond-mat/0403409), while its gaps are usually too narrow, and its spin splittings have had only one test against measurement (Sakano et al., arXiv:1205.3005)."}, "notes": ["The bands, and so the gap, were made self-consistent with spin–orbit coupling, with no atom moved.", "The crystal has an inversion, which with time reversal keeps every level twofold, so no band's spins are split.", "Coordinates of k are in the reciprocal axes of the conventional cell.", "The remaining notes are on the crystal's structure and ground state.", "The gap in r²SCAN is typically 20 to 30% too narrow, by our tests."], "structure": {"cell": {"a": 4.438, "b": 8.737, "c": 11.881, "beta": 93.81}, "sites": [["Cs", "4e", 0.0886, 0.0276, 0.1909], ["C", "4e", 0.2729, 0.6432, 0.0158], ["N", "4e", 0.0575, 0.5455, 0.9661], ["N", "4e", 0.3803, 0.6496, 0.1242], ["N", "4e", 0.3971, 0.1823, 0.9769], ["N", "4e", 0.4075, 0.7466, 0.952], ["N", "4e", 0.413, 0.2405, 0.8739]], "relaxed_in": "r²SCAN", "starting_structure": "a measured one from the Crystallography Open Database"}, "values": {"r²SCAN_gap_without_the_coupling_eV": 2.41, "r²SCAN_gap_with_the_coupling_eV": 2.41, "valence_top_at": "near k = (0.37, 0, −0.04)", "conduction_bottom_at": "zone-boundary point k = (0.5, 0, 0)", "valence_spin_splitting_meV": 0, "valence_spin_splitting_coefficient_α_eV_Å": 0, "conduction_spin_splitting_meV": 0, "conduction_spin_splitting_coefficient_α_eV_Å": 0}, "ground_state": {"method": "r²SCAN", "program": "dft", "energy_above_hull_meV_per_atom": 244, "magnetic_order": "none"}, "notes_on_the_results": {"notes": ["Without the coupling, neither edge is a threefold level that lies clear of the other bands, so no split-off energy is given."]}, "run_times": {"this_property": ["r²SCAN+SOC single point with band energies (28 atoms, 24 k-points, with a search for the band edges over many further k-points): 27 s on 16 vCPUs (AMD EPYC)."]}}